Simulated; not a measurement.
{"material": "amorphous In₆₇Si₁₅Sn₁₀Zn₈ oxide", "family": "amorphous oxide semiconductors", "design": {"base": "In", "second": "Si", "second_percent": 15, "third": "Zn", "third_percent": 8, "fourth": "Sn", "fourth_percent": 10}, "nominal_atomic_percent": {"In": 25.92, "O": 61.32, "Si": 5.8, "Sn": 3.87, "Zn": 3.09}, "method": "One cell of this glass, which learned potentials quenched from the melt and DFT then relaxed. One cell's values scatter about the glass's. Springs kept the hot anions from pairing. So fast a quench leaves more disorder than a real glass has, and the composition may really crystallise or unmix. VASP then calculated the cells in r²SCAN+rVV10 at one k-point, without spin. A cell counts as relaxed if no force is over 0.15 eV/Å. A learned potential proposes how the ions follow a strain or a field, and directions in which it slides are pinned. That can leave one cell's modulus a fifth too high. The moduli are Voigt's averages, an upper bound. Neighbours are counted within 1.32 times the cation's usual distance to its three nearest anions, and their means are over the cations. The mean bond length averages each kind of bond's median. The formation energy is from the elements' crystals and molecules, whose runs had their own cutoff and k-meshes, with no correction. The electrons' responses are plain r²SCAN's. The spectrum is of independent electrons on a finer mesh, with the empty bands raised by HSE06's shift. Tauc's line is fitted where α is 30,000 to 200,000 per cm, and no gap is given where it ends well below the cells' lowest transitions. The index is at 633 nm, from ε∞ in a finite field, with that spectrum's dispersion.", "check_against_measurements": {"summary": "Against measurements on dense films and bulk glasses of oxides and oxynitrides, this method's mean error, and its root-mean-square error in a change, were: density 1% low and 5% (45 cases); Young's modulus 18% low and 21% (29 cases); index 1% high and 3% (34 cases); dielectric constant κ 3% low and 37% (76 cases); Tauc gap 13% low and 23% (31 cases, and 1 with no value). Over amorphous materials of all sorts, they were 1% high and 2% for 50 bond lengths, and 1% high and 13% for 53 coordination numbers. No formation energy or thermal conductivity was compared.", "properties": {"density": {"bar": "met", "least_change_taken_as_resolved": "12%"}, "Young's modulus": {"bar": "missed, with an error in a change of 21% (23% among films), against a bar of 11% and 64% for predicting no change", "least_change_taken_as_resolved": "26%"}, "refractive index": {"bar": "missed, with an error in a change of 4.1% among films, against a bar of 3.5% and 19% for predicting no change", "least_change_taken_as_resolved": "7%"}, "dielectric constant κ": {"bar": "missed, with an error in a change of 37% (45% among films), against a bar of 15% and 90% for predicting no change", "least_change_taken_as_resolved": "57%"}, "mean bond length": {"bar": "missed, with an error in a change of 2.7% among films, against a bar of 2% and 22% for predicting no change", "least_change_taken_as_resolved": "4%"}, "mean coordination number": {"bar": "missed, with an error in a change of 13% (15% among films), against a bar of 10% and 69% for predicting no change", "least_change_taken_as_resolved": "17%"}}}, "atoms_in_the_cell": {"In": 26, "O": 61, "Si": 6, "Sn": 3, "Zn": 4}, "density_g_per_cm3": 5.947, "youngs_modulus_gpa": 94.833, "mean_coordination": 5.333, "mean_bond_length_angstrom": 2.081, "formation_energy_ev_per_atom": -1.968, "bulk_modulus_gpa": 91.758, "shear_modulus_gpa": 35.712, "failures": [], "structure_from_the_learned_potential": {"cubic_cell_side_angstrom": 11.035, "positions_angstrom": {"In": [[7.05, 4.608, 6.257], [5.509, 1.314, 5.683], [7.271, 9.49, 9.721], [8.161, 1.159, 8.1], [1.264, 4.973, 9.726], [0.888, 9.874, 0.638], [0.345, 9.135, 4.105], [3.669, 2.048, 2.44], [4.955, 2.94, 8.579], [3.397, 4.24, 5.072], [5.52, 10.555, 2.895], [6.568, 7.624, 1.56], [8.874, 2.663, 4.966], [10.693, 10.631, 7.386], [2.504, 10.746, 8.992], [9.691, 6.821, 0.004], [6.691, 1.391, 0.527], [1.97, 2.658, 7.255], [5.886, 7.547, 4.803], [10.354, 1.556, 10.608], [6.248, 4.331, 3.325], [10.121, 5.046, 7.308], [1.109, 4.038, 1.755], [7.049, 6.157, 8.976], [4.444, 4.943, 0.113], [3.87, 6.07, 7.858]], "O": [[7.418, 10.713, 1.685], [4.01, 2.709, 6.517], [4.533, 7.725, 6.518], [3.252, 1.729, 9.038], [8.407, 4.66, 4.121], [1.184, 0.092, 4.342], [8.785, 9.923, 8.097], [7.008, 2.988, 1.981], [2.801, 9.654, 10.892], [6.225, 5.528, 1.201], [10.372, 2.08, 3.761], [0.646, 5.825, 0.557], [0.126, 8.276, 10.486], [1.007, 9.191, 8.227], [0.536, 3.781, 8.206], [4.53, 10.403, 6.382], [7.46, 6.822, 3.29], [4.864, 0.782, 1.368], [7.521, 8.568, 5.471], [5.755, 4.85, 7.853], [9.018, 5.425, 1.637], [10.144, 1.235, 8.597], [2.566, 5.109, 6.639], [8.245, 6.259, 7.171], [4.219, 3.824, 3.307], [3.091, 3.486, 0.91], [1.232, 7.466, 4.943], [1.552, 2.048, 2.542], [3.312, 4.486, 9.353], [10.976, 5.05, 5.457], [3.541, 6.752, 0.887], [2.329, 7.129, 9.279], [10.964, 6.53, 8.653], [8.579, 5.13, 10.031], [7.032, 0.438, 9.786], [6.792, 0.139, 4.432], [6.367, 8.864, 7.922], [6.344, 1.816, 7.519], [8.978, 0.819, 6.056], [3.968, 9.266, 8.661], [10.172, 6.714, 3.608], [9.449, 9.971, 3.258], [1.672, 0.499, 7.135], [1.206, 0.588, 10.547], [5.324, 8.526, 3.067], [5.741, 8.847, 0.121], [0.575, 3.216, 10.959], [5.554, 5.508, 4.974], [1.476, 5.431, 3.279], [8.735, 3.514, 6.897], [6.714, 2.931, 4.937], [8.554, 2.387, 11.02], [1.113, 8.67, 2.257], [10.159, 9.404, 5.767], [9.958, 10.74, 0.79], [8.63, 8.418, 1.26], [1.688, 2.603, 5.091], [8.174, 7.673, 9.798], [5.916, 3.402, 10.478], [5.046, 6.628, 9.598], [4.088, 0.74, 4.097]], "Si": [[0.839, 7.834, 9.076], [8.814, 5.935, 3.2], [0.872, 1.684, 4.009], [8.858, 9.974, 1.724], [4.893, 9.121, 7.326], [0.487, 6.143, 4.443]], "Sn": [[8.447, 10.234, 5.003], [3.962, 8.131, 10.469], [7.731, 4.147, 0.493]], "Zn": [[2.333, 2.257, 10.633], [2.812, 0.083, 5.525], [1.839, 6.966, 1.773], [8.325, 8.243, 7.227]]}}, "structure_relaxed_by_dft": {"cubic_cell_side_angstrom": 10.985, "positions_angstrom": {"In": [[6.905, 4.483, 6.25], [5.492, 1.29, 5.649], [7.357, 9.438, 9.679], [8.136, 1.678, 8.235], [1.238, 4.975, 9.756], [0.934, 9.913, 0.702], [0.294, 9.059, 4.144], [3.606, 1.966, 2.433], [4.823, 3.018, 8.495], [3.407, 4.281, 4.964], [5.501, 10.451, 2.76], [6.72, 7.591, 1.407], [8.838, 2.62, 4.964], [10.559, 10.513, 7.426], [2.522, 10.708, 8.913], [9.684, 6.832, 0.007], [6.624, 1.379, 0.376], [1.903, 2.693, 7.171], [5.878, 7.458, 4.696], [10.334, 1.582, 10.572], [6.302, 4.211, 3.185], [9.983, 5.026, 7.427], [1.116, 4.027, 1.827], [6.929, 6.331, 8.831], [4.396, 4.95, 0.144], [3.746, 6.106, 7.83]], "O": [[7.433, 10.711, 1.582], [3.956, 2.679, 6.395], [4.527, 7.675, 6.462], [3.213, 1.744, 8.957], [8.41, 4.569, 4.001], [1.122, 0.041, 4.353], [9.042, 9.328, 8.382], [7.185, 2.917, 1.8], [2.793, 9.64, 10.844], [6.212, 5.455, 1.205], [10.269, 2.012, 3.72], [0.669, 5.835, 0.656], [0.166, 8.306, 10.513], [1.043, 9.153, 8.181], [0.49, 3.77, 8.24], [4.695, 10.372, 6.449], [7.533, 6.827, 3.236], [4.839, 0.8, 1.307], [7.347, 8.622, 5.517], [5.633, 4.936, 7.789], [8.979, 5.39, 1.515], [10.078, 1.147, 8.586], [2.527, 5.037, 6.586], [8.159, 6.193, 7.07], [4.281, 3.698, 3.257], [3.045, 3.487, 0.933], [1.198, 7.41, 5.004], [1.501, 1.965, 2.505], [3.254, 4.468, 9.327], [10.829, 5.032, 5.554], [3.525, 6.755, 0.932], [2.272, 7.07, 9.255], [10.808, 6.553, 8.744], [8.54, 5.132, 9.755], [6.932, 0.415, 9.56], [6.738, 0.186, 4.296], [6.382, 8.56, 8.015], [6.325, 2.094, 7.426], [8.828, 0.776, 6.167], [3.98, 9.192, 8.625], [10.234, 6.563, 3.517], [9.425, 10.06, 3.312], [1.638, 0.502, 7.083], [1.236, 0.627, 10.474], [5.382, 8.433, 2.955], [5.698, 8.976, 0.195], [0.505, 3.256, 0.001], [5.539, 5.427, 4.853], [1.581, 5.288, 3.451], [8.673, 3.462, 6.911], [6.712, 2.875, 4.847], [8.437, 2.422, 10.469], [1.174, 8.706, 2.325], [9.987, 9.271, 5.795], [9.998, 10.851, 0.871], [8.829, 8.462, 1.363], [1.621, 2.574, 5.034], [7.754, 7.486, 10.353], [5.832, 3.399, 10.386], [4.956, 6.593, 9.618], [4.045, 0.629, 4.058]], "Si": [[0.817, 7.841, 9.08], [8.827, 5.858, 3.109], [0.822, 1.617, 3.98], [8.894, 10.032, 1.755], [4.964, 9.019, 7.325], [0.506, 6.045, 4.52]], "Sn": [[8.328, 10.236, 4.986], [4.001, 8.152, 10.491], [7.674, 4.16, 0.281]], "Zn": [[2.323, 2.289, 10.567], [2.799, 0.141, 5.518], [1.837, 7.009, 1.789], [8.531, 8.112, 7.004]]}}, "run_times": ["melt and quench on the learned potential PET-MAD-S 1.6 (with VASP's single points, to correct its pressure), 6 runs (98 to 101 atoms): 2,162 to 4,268 s each on 16 vCPUs (AMD EPYC, Intel Xeon).", "r²SCAN+rVV10 relaxation in VASP, 6 runs (98 to 101 atoms): 649 to 15,972 s each on 16 vCPUs (AMD EPYC, Intel Xeon).", "r²SCAN response to a field in VASP, 4 runs (98 to 101 atoms): 1,270 to 4,134 s each on 16 vCPUs (AMD EPYC, Intel Xeon).", "r²SCAN+rVV10 force constants in VASP, 4 runs (98 to 101 atoms): 1,561 to 2,034 s each on 16 vCPUs (AMD EPYC, Intel Xeon).", "r²SCAN+rVV10 elastic constants in VASP, 6 runs (98 to 101 atoms): 2,032 to 5,180 s each on 16 vCPUs (AMD EPYC, Intel Xeon).", "HSE06 levels in VASP, 4 runs (98 to 101 atoms): 178 to 405 s each on 16 vCPUs (AMD EPYC, Intel Xeon).", "r²SCAN optical spectrum in VASP, 4 runs (98 to 101 atoms): 1,107 to 2,343 s each on 16 vCPUs (AMD EPYC, Intel Xeon)."]}